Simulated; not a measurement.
{"formula": "CaNi(AsO4)(OH)", "space_group": "P2_12_12_1", "property": "relaxed structure and formation energy", "method": {"name": "r²SCAN+U (U = 2.4 eV on Ni)", "program": "dft", "known_error": "On oxides and halides with a U in our tests, it missed measured formation enthalpies by 0.03 eV per atom and volumes by 1% on average. Its competing phases and elements may have used any of our builds. Put on one zero, their energies agreed within 0.13 meV per atom in nine of ten, but about one magnetic run in fifty ended in another state."}, "notes": ["A learned potential took the relaxation's first steps, and DFT finished it. No distortion of lower symmetry was looked for, except any that an order of spins or orbitals brings, so the crystal may be unstable against one.", "The hull is built from a list of measured and predicted phases of these elements, in the same method. Most of those were relaxed by a learned potential and then loosely by DFT, which in a few left the potential's cell as it was.", "The energies of the metals with a U, and of O₂, F₂ and Cl₂, each have a shift that is fitted to measured formation enthalpies.", "A label such as O1 counts that element's sites, in the structure's order.", "Our list of phases has no other structure of this formula, so none was compared.", "In our tests on oxides of divalent Mn or Ni, the gap in r²SCAN with a U was mostly too narrow, by up to 1.8 eV.", "r²SCAN+U can choose the wrong magnetic order, or give one to a crystal that really has none."], "values": {"formation_energy_eV_per_atom": -1.96, "energy_above_hull_meV_per_atom": 0, "band_gap_eV": 3.13, "gap_is_direct": true, "least_direct_gap_eV": 3.13, "density_g_per_cm3": 4.32, "volume_Å3_per_atom": 10.89, "magnetic_order": "antiferromagnetic", "kind_of_order_is_decided_in_this_method": true, "net_moment_μB_per_formula_unit": 0.0, "dimensions_of_bonding": 3, "is_polar": false, "nearest_neighbours_Å": {"H–O": 0.97, "As–O": 1.69, "Ni–O": 1.95, "Ca–O": 2.28}, "neighbours": {"Ca": "8 O at 2.28 to 2.67 Å", "Ni": "6 O at 1.95 to 2.15 Å [NiO₆ octahedron, angles 86 to 98°]", "H": "1 O at 0.97 Å, facing 1 O at 1.75 Å (O–H···O 168°)", "As": "4 O (1 at 1.69, 2 at 1.70 and 1 at 1.71 Å) [AsO₄ tetrahedron, angles 102 to 115°]", "O1": "1 H at 0.97 Å, 2 Ni at 1.95 and 1.97 Å (Ni–O–Ni 98°) and 1 Ca at 2.28 Å", "O2": "1 As at 1.71 Å, 2 Ni at 2.08 and 2.14 Å and 1 Ca at 2.53 Å", "O3": "1 As at 1.69 Å and 2 Ca at 2.49 and 2.55 Å", "O4 and O5": "1 As at 1.70 Å, 1 Ni at 2.11 to 2.15 Å (As–O–Ni 121 to 122°) and 2 Ca at 2.42 to 2.67 Å"}, "shortest_distances_of_other_pairs_Å": {"Ni–Ni": 2.96, "Ca–Ni": 3.38, "Ca–Ca": 3.99}, "lowest_mixture_of_other_formulas": [{"formula": "Ca5(AsO4)3(OH)", "space_group": "P6_3", "share_of_atoms": 0.489, "formation_energy_eV_per_atom": -2.561, "structure_is_from": "the Materials Project"}, {"formula": "Ni17O4(AsO6)2(AsO4)4", "space_group": "P2_1/c", "share_of_atoms": 0.306, "formation_energy_eV_per_atom": -1.373, "structure_is_from": "the Materials Project"}, {"formula": "Ni3(AsO4)2·8H2O", "space_group": "C2/m", "share_of_atoms": 0.206, "formation_energy_eV_per_atom": -1.226, "structure_is_by_analogy": true}], "energy_above_that_mixture_meV_per_atom": -36}, "measured": ["Measured: density 4.27 g/cm³ (nickelaustinite).", "Measured: density 4.27 g/cm³ (nickelaustinite, calculated from X-ray cell; natural, contains some Cu, Zn, Fe, Mg, Co).", "Measured: volume 10.97 Å³/atom (diffraction)."], "structure": {"cell": {"a": 5.914, "b": 7.431, "c": 8.917}, "sites": [["Ca", "4a", 0.0252, 0.1307, 0.1705], ["Ni", "4a", 0.2444, 0.2576, 0.504], ["H", "4a", 0.0134, 0.9894, 0.4794], ["As", "4a", 0.0168, 0.6174, 0.6823], ["O", "4a", 0.0029, 0.1025, 0.4246], ["O", "4a", 0.0102, 0.938, 0.937], ["O", "4a", 0.0891, 0.7861, 0.5645], ["O", "4a", 0.2322, 0.1461, 0.726], ["O", "4a", 0.2435, 0.6022, 0.7984]], "relaxed_in": "r²SCAN+U (U = 2.4 eV on Ni)", "before_relaxation": {"source": "a calculated one from the Materials Project", "space_group": "P2_12_12_1", "cell": {"a": 6, "b": 7.527, "c": 9.015}, "sites": [["Ca", "4a", 0.0252, 0.1276, 0.1733], ["Ni", "4a", 0.2433, 0.2575, 0.5036], ["H", "4a", 0.0118, 0.9897, 0.4815], ["As", "4a", 0.0167, 0.6207, 0.6795], ["O", "4a", 0.0014, 0.1036, 0.427], ["O", "4a", 0.01, 0.9393, 0.94], ["O", "4a", 0.0869, 0.7889, 0.5593], ["O", "4a", 0.2324, 0.1481, 0.7265], ["O", "4a", 0.2468, 0.6084, 0.795]]}}, "notes_on_the_results": {"notes": ["Through its 8 O, Ca shares edges with 2 Ca, 4 Ni and 2 As, and corners with 2 Ca and 3 As. Through its 6 O, Ni shares edges with 4 Ca and 2 Ni, and corners with 4 As. Through its 4 O, As shares edges with 2 Ca, and corners with 3 Ca and 4 Ni.", "The formation energy is relative to fcc Ca, Ni's fitted energy, H₂ molecules, black As (not its usual form) and O₂'s fitted energy.", "The relaxed crystal is itself among the listed phases, one from the Materials Project, and the Materials Project or the COD lists a sample in its space group.", "Occupations of the d shells' natural orbitals, out of 1 for each spin, with U = 2.4 eV on Ni: Ni, majority 1.00 × 3, 0.99 × 2 and minority 1.00 × 3, 0.16, 0.11.", "The band gap is direct, at Γ. The valence bands are as high at the zone-boundary point k = (0, 0, 0.5), to within 0.01 eV. Here k is in the reciprocal axes of the conventional cell."]}, "run_times": {"relaxation_and_ground_state": ["The learned potential PET-OMat, first guess at the structure, which DFT may not use (36 atoms): 10 s on 4 vCPUs (Intel Xeon).", "r²SCAN+U single point, 3 runs (36 atoms, 24 k-points): from 24 s (light settings) to 65 s (spin-polarised) on 4 vCPUs (AMD EPYC), summing to 2.5 min.", "r²SCAN+U single point, 18 runs (spin-polarised): from 15 s (36 atoms, 24 k-points, light settings) to 74 s (36 atoms, 120 k-points) on 16 vCPUs (AMD EPYC), summing to 8.9 min.", "r²SCAN+U relaxation (36 atoms, 24 k-points, spin-polarised, 6 steps): 33 s on 16 vCPUs (AMD EPYC).", "r²SCAN+U single point with band energies, 2 runs (36 atoms, 120 k-points, spin-polarised): 2.1 min (bands at 67 k-points) and 4.0 min (bands at 36 k-points) on 16 vCPUs (AMD EPYC).", "Together these used 4.3 vCPU-hours."]}}